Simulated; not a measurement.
{"reaction": "[Sc(OEt)3]2 → 2 Sc(OEt)3", "what": "Splitting the dimer of triethoxoscandium, in the gas", "ligands": {"OEt": "ethoxo"}, "about": "Each species is calculated as one uncharged molecule in vacuum, in its lowest form found, whatever its form in a real solid, liquid or vapour. Molecules are chosen to fill series, and some have never been made.", "series": ["Splitting the dimer of M(OEt)3, in the gas", "Splitting the dimer of ScZ3, in the gas"], "method": {"program": "The DFT code, in Gaussian basis sets, with all electrons and scalar relativity (X2C).", "structures": "Shapes, conformers and spins were searched with the learned potential OrbMol-v2. The lowest few of each spin were then relaxed in PBE0-D3(BJ), which also gave the harmonic vibrations. That used x2c-TZVPPall on C and H, and the energies' basis on other atoms.", "energies": "Single points on those structures, each with a search for lower electronic states, in x2c-TZVPPall (quadruple zeta from K on) with added diffuse functions, and with no counterpoise correction. Open shells are unrestricted, and so is a singlet where that lowers it. Each species has the spin that is lowest in ωB97M-V, which is the main method. ωB97M(2) is a double hybrid.", "thermal_terms": "An ideal gas at 1 bar, of rigid rotors with PBE0-D3(BJ)'s unscaled harmonic vibrations. The entropy of modes under about 100 cm⁻¹ is damped by Grimme's formula. Only one conformer counts, so entropies and free energies of floppy molecules are rough. All the methods share these terms, and the spin–orbit shift.", "charges_and_bond_orders": "Intrinsic charges and spin populations come from the DFT code's own form of intrinsic atomic orbitals, and bond orders are Wiberg–Mayer indices in similar orbitals.", "spin_orbit_coupling": "Only degenerate radicals' first-order lowering is counted, from their PBE0 orbitals, or for a free atom from the DFT code's built-in PBE atom."}, "check_against_measurements": "This reaction counts as unchecked, as the check had too few cases like it. On 20 measured enthalpies of splitting dimers (halides of Li, Na, K, Al, Ga, In, Sn and Fe, and Al2Me6), ωB97M-V is off by a mean of 5 kJ/mol (3.1%), and passes the marks that were set beforehand.", "check_of_the_search": "Of 139 random reactions that were searched again, with 2.5 times the effort and other random starts, 0 of 263 species and 2 of 32 saddles came out over 4 kJ/mol lower. The largest fall in a barrier was 41 kJ/mol (13%). The reaction enthalpies moved by a mean of 0.1 kJ/mol (0.04%). That leaves out 1 whose repeat hadn't ended.", "products_less_reactants": {"enthalpy_at_298_K_kJ_per_mol": {"ωB97M-V": 270.2, "PBE0-D3(BJ)": 264.6, "r²SCAN-D4": 261.3, "ωB97M(2)": 277.6}, "agreement": "The 4 values agree on its sign. They span 16 kJ/mol, or 6% of ωB97M-V's.", "its_parts_kJ_per_mol": {"ωB97M-V electronic energy": 276.0, "spin–orbit shift": 0.0, "PBE0-D3(BJ) zero-point energy": -6.2, "heating to 298 K": 0.4}, "PBE0-D3(BJ)_entropy_at_298_K_J_per_mol_K": 262, "ωB97M-V_Gibbs_energy_at_1_bar_kJ_per_mol": {"298 K": 192, "500 K": 136, "700 K": 81}, "D3(BJ)_dispersion's_part_of_PBE0's_value_kJ_per_mol": 33.9}, "ceilings_on_the_rate": {"method": "A rough ceiling, as no path was searched: the equilibrium constant, times the rate at which the two products would rejoin if every collision of hard spheres 5 Å across did so, and at most kT/h. A barrier to rejoining, a change of spin or the need to line up makes the real rate lower, perhaps by powers of ten. It's the forward rate alone, in the high-pressure limit, so a small molecule at a reactor's pressure can be far slower, and a surface far faster. The rates aren't checked against measurements, and an error of 10 kJ/mol changes one 8-fold at 300 °C. The methods share their entropies, whose error can be tenfold too, and isn't in the spread.", "200 °C": {"log10_of_the_rate_per_s": {"ωB97M-V": -6.6, "PBE0-D3(BJ)": -6.0, "r²SCAN-D4": -5.6, "ωB97M(2)": -7.4}, "spread_across_methods_in_powers_of_ten": 1.8, "in_ωB97M-V": {"set_by": "the products' parting", "ΔH_kJ_per_mol": 268, "log10_of_the_prefactor_of_exp(−ΔH/RT)_per_s": 23.0}}, "300 °C": {"log10_of_the_rate_per_s": {"ωB97M-V": -1.3, "PBE0-D3(BJ)": -0.8, "r²SCAN-D4": -0.5, "ωB97M(2)": -2.0}, "spread_across_methods_in_powers_of_ten": 1.5, "in_ωB97M-V": {"set_by": "the products' parting", "ΔH_kJ_per_mol": 266, "log10_of_the_prefactor_of_exp(−ΔH/RT)_per_s": 22.9}}, "400 °C": {"log10_of_the_rate_per_s": {"ωB97M-V": 2.3, "PBE0-D3(BJ)": 2.8, "r²SCAN-D4": 3.0, "ωB97M(2)": 1.8}, "spread_across_methods_in_powers_of_ten": 1.3, "in_ωB97M-V": {"set_by": "the products' parting", "ΔH_kJ_per_mol": 264, "log10_of_the_prefactor_of_exp(−ΔH/RT)_per_s": 22.9}}}, "species": [{"species": "[Sc(OEt)3]2", "name": "triethoxoscandium dimer", "formula": "C12H30O6Sc2", "spin": "singlet", "starts_relaxed": {"by the learned potential": 96, "by DFT, until clearly higher": 4}, "in_PBE0-D3(BJ)": {"bonds_to_the_centre": [{"ligand": "OEt", "count": 4, "distances_Å": {"Sc–O": 1.87}, "bond_order": 0.9, "relaxed_force_constant_N_per_m": 333, "ligand's_intrinsic_charge_e": -0.46}, {"ligand": "OEt", "count": 2, "binds": "bridging", "distances_Å": {"Sc–O": [2.068, 2.079]}, "sum_of_those_bonds'_orders": 0.92, "ligand's_intrinsic_charge_e": -0.45}], "angles_degrees": {"O–Sc–O": [79, 113, 114, 115, 117]}, "distance_between_the_centres_Å": 3.194, "bond_order_between_the_centres": 0.0, "centre's_charge_e": {"intrinsic": 1.38, "Bader": 2.11}, "dipole_moment_D": 0.01, "highest_filled_level_eV": -7.08, "orbital_gap_eV": 6.43, "zero_point_energy_kJ_per_mol": 1105.8, "entropy_at_298_K_J_per_mol_K": 832, "strongest_harmonic_infrared_bands_[cm⁻¹,km/mol]": [[563, 551], [1211, 1328], [1232, 694], [2983, 446], [3119, 340]], "atoms_Å": "Sc 0.000 0.000 0.000; C 1.658 3.615 0.581; C 0.720 3.127 -0.505; O 0.454 1.774 -0.382; H 1.218 3.454 1.567; H 1.864 4.682 0.468; H 2.607 3.076 0.535; H 1.166 3.328 -1.489; H -0.217 3.699 -0.462; C -2.145 -0.321 3.390; C -2.587 -0.301 1.940; O -1.507 -0.273 1.074; H -3.007 -0.349 4.060; H -1.528 -1.201 3.588; H -1.558 0.570 3.623; H -3.203 -1.188 1.735; H -3.229 0.574 1.767; C -0.364 -2.367 -3.752; C -0.791 -1.262 -2.812; O 0.034 -1.224 -1.667; H -0.431 -3.341 -3.259; H -1.003 -2.396 -4.636; H 0.665 -2.212 -4.089; H -1.831 -1.416 -2.503; H -0.740 -0.295 -3.326; Sc 1.661 -2.438 -1.224; C 0.015 -6.079 -1.741; C 1.001 -5.575 -0.705; O 1.233 -4.217 -0.837; H 0.398 -5.908 -2.749; H -0.165 -7.150 -1.620; H -0.940 -5.559 -1.643; H 0.613 -5.789 0.300; H 1.945 -6.129 -0.802; C 3.769 -2.024 -4.626; C 4.228 -2.077 -3.182; O 3.158 -2.147 -2.307; H 4.623 -1.961 -5.305; H 3.134 -1.150 -4.792; H 3.196 -2.919 -4.879; H 4.831 -1.186 -2.959; H 4.886 -2.946 -3.041; C 1.996 -0.112 2.556; C 2.443 -1.190 1.594; O 1.621 -1.220 0.448; H 2.049 0.873 2.084; H 2.633 -0.092 3.442; H 0.969 -0.290 2.887; H 3.481 -1.012 1.290; H 2.409 -2.168 2.089"}}, {"species": "Sc(OEt)3", "name": "triethoxoscandium", "formula": "C6H15O3Sc", "spin": "singlet", "starts_relaxed": {"by the learned potential": 48, "by DFT, until clearly higher": 3}, "in_PBE0-D3(BJ)": {"bonds_to_the_centre": [{"ligand": "OEt", "count": 3, "distances_Å": {"Sc–O": 1.873}, "bond_order": 0.89, "relaxed_force_constant_N_per_m": 343, "ligand's_intrinsic_charge_e": -0.47}], "angles_degrees": {"O–Sc–O": [120]}, "centre's_charge_e": {"intrinsic": 1.42, "Bader": 2.1}, "dipole_moment_D": 0.18, "highest_filled_level_eV": -7.16, "orbital_gap_eV": 5.85, "zero_point_energy_kJ_per_mol": 549.8, "entropy_at_298_K_J_per_mol_K": 547, "strongest_harmonic_infrared_bands_[cm⁻¹,km/mol]": [[589, 374], [938, 134], [1206, 1587], [2989, 310], [3122, 218]], "atoms_Å": "Sc 0.000 0.000 0.000; C 1.362 -1.566 3.470; C -0.042 -1.469 2.908; O -0.057 -0.845 1.670; H 1.356 -2.053 4.447; H 1.798 -0.571 3.583; H 2.003 -2.146 2.802; H -0.474 -2.476 2.823; H -0.677 -0.912 3.609; C 2.281 2.844 -1.710; C 1.504 2.858 -0.409; O 0.850 1.656 -0.188; H 2.782 3.800 -1.873; H 3.040 2.058 -1.694; H 1.612 2.655 -2.552; H 0.772 3.676 -0.430; H 2.186 3.069 0.426; C -0.832 -0.519 -3.886; C -1.251 -1.344 -2.687; O -0.752 -0.828 -1.501; H 0.256 -0.490 -3.970; H -1.193 0.507 -3.790; H -1.237 -0.941 -4.809; H -0.905 -2.379 -2.812; H -2.348 -1.388 -2.635"}}], "notes_on_the_results": {"remarks": ["The dimer is bridged by 2 OEt."]}, "run_times": ["search over shapes, conformers and spins, with the learned potential OrbMol-v2, 2 runs (25 to 50 atoms): 222 to 1,430 s each on 4 vCPUs (AMD EPYC).", "PBE0-D3(BJ) relaxations and vibrations, in the DFT code (50 atoms): 1,554 s on 32 vCPUs (AMD EPYC).", "single points in four functionals, with PBE0's charges and bond orders, in the DFT code (50 atoms): 228 s on 32 vCPUs (AMD EPYC).", "PBE0-D3(BJ) relaxations and vibrations, in the DFT code (25 atoms): 492 s on 8 vCPUs (AMD EPYC).", "single points in four functionals, with PBE0's charges and bond orders, in the DFT code (25 atoms): 225 s on 8 vCPUs (AMD EPYC)."]}